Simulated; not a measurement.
{"formula": "K3BAs2", "space_group": "C2/c", "property": "point defect", "of": {"defect": "Ba on K's site", "site": ["K", "8f", 0.2025, 0.4467, 0.982]}, "method": {"name": "r²SCAN+rVV10 supercell at one k-point, searched from several starting structures in PBEsol, corrected for its size, and set against HSE06's band edges", "program": "VASP 6.6.1, with our DFT code for the band edges and the permittivity, and pydefect 0.10.1 for the correction"}, "notes": ["Charges from +1 to −1 were calculated, in a supercell of 48 atoms whose images lie 10.5 Å apart. There, at one mean-value k-point, away from Γ, VASP relaxed twelve defect structures with PBEsol, and then, with r²SCAN+rVV10, the best at each charge that the defect held. A relaxation stops, often at its first step in the second functional, once it is predicted to gain under 4 meV more in the first or 8 meV in the second, and that gain is counted. One that runs out of steps may have up to 50 meV left. The size correction (after Kumagai and Oba) uses a static permittivity of 6.6 to 11.4 by axis. Of two sites it is on the one that is lowest at a charge of +1, by 0.02 eV in PBEsol. Its other charges were started only there, and on another site its levels may differ.", "Only the nearest neighbours are listed, so longer bonds may be left out.", "The remaining notes are on the crystal's structure and ground state.", "The gap in r²SCAN+rVV10 is typically 20 to 30% too narrow, by our tests."], "caution": "Some of these results are doubtful; see the notes after them.", "structure": {"cell": {"a": 9.483, "b": 8.987, "c": 9.194, "beta": 111.88}, "sites": [["K", "4e", 0, 0.1475, 0.25], ["K", "8f", 0.2025, 0.4467, 0.982], ["B", "4e", 0, 0.7838, 0.25], ["As", "8f", 0.1324, 0.2214, 0.6424]], "relaxed_in": "r²SCAN+rVV10", "starting_structure": "a calculated one from the Materials Project"}, "values": {"host_band_gap_eV": 2.1, "stable_charges": [1, 0], "further_charges_may_be_stable": true, "transition_levels": [{"charges": "+1/0", "above_valence_band_eV": null, "below_conduction_band_eV": null}], "formation_energy_with_fermi_level_at_valence_band_top_eV": {"+1": 0.51, "0": null}, "formation_energy_with_fermi_level_in_mid_gap_eV": 1.56, "growth_for_these_energies": {"favours_the_defect": "most", "chemical_potentials_from_elements_at_0_K_eV": {"Ba": -2.51, "K": -0.32}, "in_equilibrium_with": ["solid K₅As₄ from the Materials Project", "solid K₃As from the Materials Project", "solid BaB₆ from the Materials Project"]}, "unpaired_electrons": {"+1": 0, "0": 1}}, "ground_state": {"method": "r²SCAN+rVV10", "program": "our DFT code", "energy_above_hull_meV_per_atom": 0, "magnetic_order": "none"}, "notes_on_the_results": {"notes": ["Aligned by the mean electrostatic potential, HSE06's valence-band top lies 0.16 eV below r²SCAN+rVV10's, and its conduction-band bottom 0.14 eV above r²SCAN+rVV10's, whose gap is 1.81 eV with the supercell's settings. Unless it is said below, a deep level stays put while those edges move, so its depth changes by that edge's shift.", "It isn't known whether the defect can turn negative.", "At a charge of +1, it has 2 B at 3.11 to 3.21 Å, 5 As at 3.31 to 3.54 Å and 4 K at 3.61 to 4.30 Å, where K had 2 B at 3.08 to 3.32 Å, 5 As at 3.34 to 3.58 Å and 4 K at 3.48 to 4.21 Å. At a charge of 0 the defect has the localised electron. 21% of its orbital is on one Ba, with 25% in all on two B nearby. The Ba's 2 bonds to B, of 3.11 to 3.21 Å, shorten by between 0.01 and 0.06 Å, and its 9 bonds to K, of 3.61 to 4.75 Å, change by between −0.15 and +0.10 Å.", "The following capture's numbers are only for information, and aren't settled, since the energy of one of its two charges isn't. At a charge of 0 the defect can capture a hole from the valence-band top, which frees 1.28 eV. The atoms then move, by 2.7 amu^½ Å in mass-weighted distance, and give 0.31 eV to phonons, so the emission peaks at 0.97 eV. Of that relaxation, 0.16 eV is the correction for the cell's size, mostly for the ions' polarisation beyond it. The motion and its forces are only those within the cell. By the forces that set off that motion, the phonons' mean energy is 27 meV, and so the Huang–Rhys factor is 12. That makes the band 0.21 eV wide at half its height in the cold, and 0.31 eV at 300 K. The two states' parabolas cross 0.76 eV up, which is the classical barrier to capture without light. Any error in HSE06's gap passes into these energies.", "At a charge of −1 the extra electrons spread widely from each of the search's usual starting structures that settled in PBEsol, whose conduction band lies too low. So four distorted starting structures were relaxed again at a k-point where that band lies 0.33 eV higher. None gave a settled structure with those electrons localised in the gap. A DX centre isn't ruled out.", "At a charge of 0 the electron is loosely trapped. In our tests such ones came out up to 1.1 eV deeper than in HSE06, so that charge's energy and levels aren't settled.", "These numbers aren't settled, and are only for information. With the Fermi level at the valence-band top, the formation energy came out at 1.78 eV at a charge of 0. A localised carrier's energy is from an orbital of the distorted cell without it, and moves with its band edge from r²SCAN to HSE06. Counted from the valence-band top, the runs put the level (+1/0) at 1.28 eV."], "on_the_method": {"known_error": "Twenty donors' levels were 0.15 eV from measured ones on average, but the seven deeper than 0.1 eV were 0.4 off and the worst 1.4; formation energies were 0.5 eV off for Schottky and Frenkel pairs, nearly all in halides, and a like calculation of neutral oxygen vacancies was 0.8 eV off."}}, "run_times": {"this_property": ["Our DFT code, r²SCAN single point, 2 runs (12 atoms): 8 s (32 k-points) and 21 s (128 k-points) on 4 vCPUs (AMD EPYC).", "Our DFT code, r²SCAN single point with band energies (12 atoms, 32 k-points, bands at 72 k-points): 10 s on 16 vCPUs (AMD EPYC).", "Our DFT code, r²SCAN single point with band energies, 2 runs (12 atoms, 32 k-points): 11 s (bands at 15 k-points) and 15 s (bands at 21 k-points) on 4 vCPUs (AMD EPYC).", "Our DFT code, HSE06 single point with band energies (12 atoms, 45 k-points, bands at 4 k-points): 2.8 min on 16 vCPUs (AMD EPYC).", "Our DFT code, r²SCAN single point with band energies (12 atoms, 75 k-points, bands at 4 k-points): 11 s on 4 vCPUs (AMD EPYC).", "Our DFT code, r²SCAN DFPT Γ-point phonons, permittivity and Born charges with their ground state (12 atoms, 45 k-points, further k-points of its own for the field's response): 36 s on 16 vCPUs (AMD EPYC).", "pydefect, finite-size charge corrections, 17 runs: 2 to 4 s each on 4 vCPUs, summing to 44 s.", "Its runs, timed or not, include those on the perfect crystal, and any on an element, but not those behind its hull of competing phases."]}}